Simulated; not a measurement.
{"formula": "Ag2PdCr2S6", "space_group": "C2/m", "property": "relaxed structure and formation energy", "method": {"name": "r²SCAN", "program": "dft", "known_error": "On compounds other than oxides and halides in our tests, it missed measured formation enthalpies by 0.06 eV per atom and volumes by 1.6% on average. Its competing phases and elements may have used one too. Put on one zero, their energies agreed within 0.13 meV per atom in nine of ten, but about one magnetic run in fifty ended in another state."}, "notes": ["A learned potential took the relaxation's first steps, and DFT finished it. No distortion of lower symmetry was looked for, except any that an order of spins or orbitals brings, so the crystal may be unstable against one.", "The hull is built from a list of measured and predicted phases of these elements, in the same method. Most of those were relaxed by a learned potential and then loosely by DFT, which in a few left the potential's cell as it was.", "In our tests the cohesive energies of 22 transition metals missed by 0.4 eV per atom on average, and a compound carries its elements' errors in proportion.", "A label such as S1 counts that element's sites, in the structure's order.", "Our list of phases has no other structure of this formula, so none was compared.", "Its gap is called direct or indirect in the zone of the magnetic cell, which is twice as large as the crystal's primitive cell and folds its bands.", "r²SCAN can choose the wrong magnetic order, or give one to a crystal that really has none."], "caution": "Some of these results are doubtful; see the notes after them.", "structure": {"cell": {"a": 6.089, "b": 10.389, "c": 7.16, "beta": 96.99}, "sites": [["Ag", "4g", 0, 0.1507, 0], ["Pd", "2c", 0, 0, 0.5], ["Cr", "4h", 0, 0.3426, 0.5], ["S", "4i", 0.3542, 0, 0.6917], ["S", "8j", 0.1403, 0.1678, 0.3223]], "relaxed_in": "r²SCAN", "before_relaxation": {"source": "a calculated one from the Alexandria database", "space_group": "C2/m", "cell": {"a": 6.117, "b": 10.529, "c": 7.432, "beta": 102.76}, "sites": [["Ag", "4g", 0, 0.1497, 0], ["Pd", "2c", 0, 0, 0.5], ["Cr", "4h", 0, 0.3403, 0.5], ["S", "4i", 0.3829, 0, 0.6818], ["S", "8j", 0.1203, 0.1679, 0.3262]]}}, "values": {"formation_energy_eV_per_atom": -0.584, "energy_above_hull_meV_per_atom": 52, "cohesive_energy_eV_per_atom": 3.72, "band_gap_eV": 1.02, "gap_is_direct": false, "least_direct_gap_eV": 1.18, "density_g_per_cm3": 4.57, "volume_Å3_per_atom": 20.44, "magnetic_order": "antiferromagnetic", "kind_of_order_is_decided_in_this_method": true, "net_moment_μB_per_formula_unit": 0.0, "dimensions_of_bonding": 3, "is_polar": false, "nearest_neighbours_Å": {"Ag–S": 2.37, "Cr–S": 2.38, "Pd–S": 2.38}, "neighbours": {"Ag": "2 S at 2.37 Å (171° apart) and 1 Ag at 3.13 Å", "Pd": "6 S (4 at 2.38 and 2 at 2.41 Å) [PdS₆ octahedron, angles 86 to 94°]", "Cr": "6 S (2 at 2.38, 2 at 2.40 and 2 at 2.43 Å) [CrS₆ octahedron, angles 83 to 96°]", "S1": "2 Cr at 2.38 Å and 1 Pd at 2.41 Å", "S2": "1 Ag at 2.37 Å, 1 Pd at 2.38 Å and 2 Cr at 2.40 and 2.43 Å"}, "shortest_distances_of_other_pairs_Å": {"Cr–Cr": 3.27, "Pd–Cr": 3.46, "Ag–Pd": 3.91}, "lowest_mixture_of_other_formulas": [{"formula": "AgCrS2", "space_group": "R-3m", "share_of_atoms": 0.727, "formation_energy_eV_per_atom": -0.744, "structure_is_by_analogy": true}, {"formula": "PdS2", "space_group": "Pbca", "share_of_atoms": 0.273, "formation_energy_eV_per_atom": -0.344, "structure_is_from": "the Materials Project"}], "energy_above_that_mixture_meV_per_atom": 52}, "notes_on_the_results": {"notes": ["Through its 6 S, Pd shares edges with 6 Cr. Through its 6 S, Cr shares edges with 3 Pd and 3 Cr. That count leaves out Ag.", "The formation energy is relative to fcc Ag, fcc Pd (ferromagnetic in r²SCAN, unlike the real metal; the moments lower that metal by about 10 meV per Pd atom), antiferromagnetic bcc Cr and orthorhombic S₈.", "The AgCrS₂ in the mixture lies 14 meV per atom below a measured form, which is in space group R3m (COD 1534298).", "Without a U, the gap in r²SCAN of a compound with moments on an open d shell can be several times too narrow."]}, "run_times": {"relaxation_and_ground_state": ["The learned potential PET-OMat, first guess at the structure, which DFT may not use (11 atoms): 11 s on 4 vCPUs (AMD EPYC).", "r²SCAN single point, 8 runs (11 atoms): from 11 s (84 k-points, light settings) to 23 s (84 k-points, spin-polarised, light settings) on 4 vCPUs (AMD EPYC), summing to 2.4 min.", "r²SCAN single point, 13 runs (spin-polarised): from 11 s (22 atoms, 42 k-points, light settings) to 23 s (22 atoms, 48 k-points, light settings) on 16 vCPUs (AMD EPYC), summing to 3.3 min.", "r²SCAN relaxation, 2 runs (spin-polarised): 21 s (11 atoms, 100 k-points, 8 steps) and 23 s (22 atoms, 30 k-points, 7 steps) on 16 vCPUs (AMD EPYC).", "r²SCAN single point with band energies, 3 runs (22 atoms, 96 k-points, spin-polarised): from 26 s (bands at 15 k-points) to 46 s (bands at 50 k-points) on 16 vCPUs (AMD EPYC), summing to 1.9 min.", "Together these used 1.8 vCPU-hours."]}}